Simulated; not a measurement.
{"formula": "Tl3CrS3", "space_group": "P2_1/m", "property": "band gap", "method": {"name": "HSE06, without phonons or spin–orbit coupling, but for the values that name the coupling", "program": "dft", "known_error": "In our tests on 44 magnetic insulators of 3d metals, HSE06 missed the measured gap, mostly an edge of absorption, by 0.7 eV on average, and was usually too wide."}, "notes": ["Whether the gap is direct is judged in the zone of the magnetic cell, which is twice as large as the crystal's primitive cell and folds its bands.", "HSE06 can open a false gap in a magnetic chalcogenide, pnictide or intermetallic compound of V, Cr, Fe, Co or Ni that is really a metal, or make a real gap far too wide: in one of our tests three times the measured one.", "That is with the moments along c, and is only an estimate, since a magnet's band edges may be other states in the two methods.", "The remaining notes are on the crystal's structure and ground state.", "r²SCAN+rVV10 can choose the wrong magnetic order, or give one to a crystal that really has none."], "caution": "The crystal's structure or ground state is in some doubt; see the notes after the results.", "structure": {"cell": {"a": 8.212, "b": 3.708, "c": 11.001, "beta": 91.56}, "sites": [["Tl", "2e", 0.1116, 0.25, 0.3526], ["Tl", "2e", 0.1429, 0.25, 0.8696], ["Tl", "2e", 0.6587, 0.25, 0.8798], ["Cr", "2e", 0.6092, 0.25, 0.3882], ["S", "2e", 0.1902, 0.25, 0.6057], ["S", "2e", 0.5849, 0.25, 0.6051], ["S", "2e", 0.5973, 0.25, 0.1643]], "relaxed_in": "r²SCAN+rVV10", "starting_structure": "a calculated one from the Alexandria database"}, "values": {"band_gap_eV": 0.72, "gap_type": "indirect", "least_direct_gap_eV": 1.24, "band_gap_with_spin_orbit_eV": 0.64}, "ground_state": {"method": "r²SCAN+rVV10", "program": "dft", "energy_above_hull_meV_per_atom": 10, "band_gap_eV": 0.5, "band_gap_with_spin_orbit_eV": 0.42, "magnetic_order": "antiferromagnetic", "kind_of_order_is_decided_in_this_method": false}, "notes_on_the_results": {"notes": ["The gap with spin–orbit coupling is HSE06's, less the 0.08 eV that the coupling takes from the gap in r²SCAN+rVV10 on this structure.", "The remaining notes are on the crystal's structure and ground state.", "The magnetic order is undecided, since the lowest states are too close to rank with confidence.", "The gap depends on the order: in r²SCAN+rVV10 and on the same k-points, another state, with a net moment of 3.0 μB per formula unit, has a gap that is 0.06 eV narrower."]}, "run_times": {"this_property": ["HSE06 single point with band energies, 2 runs (28 atoms, 18 k-points, bands at 9 k-points, spin-polarised): 2.4 to 3.1 min each on 32 vCPUs (Intel Xeon).", "PBEsol+U single point, 6 runs (28 atoms, 6 k-points, spin-polarised): 25 to 41 s each on 4 vCPUs (Intel Xeon), summing to 3.3 min.", "PBEsol+U search for the lowest filling of the orbitals (28 atoms, 6 k-points, spin-polarised, light settings): 48 s on 4 vCPUs (Intel Xeon).", "Together these used 3.2 vCPU-hours."]}}